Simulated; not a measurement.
{"formula": "Rh7Ir3", "space_group": "C2/m", "property": "optical response and colour of a metal", "method": {"name": "r²SCAN", "program": "dft", "known_error": "In our tests on 21 metals, its reflectance near 633 nm missed the measured one by 4 percentage points in the median, but by 19 to 28 in copper, TiN and AuAl₂, and in an earlier test by 38 in VN."}, "notes": ["The spectrum is that of independent particles, without local fields or spin–orbit coupling. The free electrons' damping isn't calculated, but taken as 0.1 eV. The transitions between bands are smeared by 0.1 eV, and their lifetimes, which would smooth peaks and dips, are left out.", "A reflectance is a flat surface's at normal incidence, and the colour is that of its mirror reflection in daylight. They and ε are means over polarisations. The film is free-standing and has that mean ε, and the sunlight is AM1.5G. The sphere is far smaller than the wavelength, and a value for a range is a mean over photon energy.", "The lowest plasmon is taken as the first energy at which ε₁ rises through zero with an ε₂ under 2, or under 5 if that zero is sharp. The strongest peak of energy loss can lie far higher. Over 8 eV ε₁ often grazes zero, so the plasmon can be many eV wide, and another zero could have counted. Its energy hasn't been tested against measurement."], "values": {"unscreened_plasma_energy_of_free_electrons_eV": 8.52, "least_unscreened_plasma_energy_over_polarisations_eV": 7.76, "polarisation_of_plasmon_and_onset": "in the direction in which the crystal conducts best", "lowest_plasmon_eV": 9.1, "interband_onset_eV": null, "reflectance_percent": {"450 nm": 78, "550 nm": 81, "633 nm": 81, "650 nm": 81}, "permittivity_at_633_nm": {"ε1": -36, "ε2": 37}, "interband_ε2": {"0.5 eV": 131, "0.75 eV": 70, "1 eV": 55, "1.25 eV": 50, "1.5 eV": 48, "2 eV": 35, "3 eV": 16, "5 eV": 3.8}, "plasmonic_quality_−ε1/ε2_at_633_nm": 0.96, "colour_CIELAB": {"L*": 92, "a*": -1, "b*": 2, "C*": 3}, "sunlight_absorbed_by_an_opaque_piece_percent": 17, "daylight_through_a_10_nm_film_percent": 9, "width_of_hyperbolic_range_eV": 0.0, "absorption_of_a_small_sphere_in_water_um2_per_um3": {"400 to 700 nm": 6.3, "700 to 1350 nm": 1.5}, "mean_interband_ε2_from_800_to_2500_nm": 63}, "structure": {"cell": {"a": 13.745, "b": 3.811, "c": 5.392, "beta": 101.24}, "sites": [["Rh", "2a", 0, 0, 0], ["Rh", "4i", 0.1994, 0, 0.5995], ["Rh", "4i", 0.3995, 0, 0.1997], ["Rh", "4i", 0.4009, 0, 0.7009], ["Ir", "2c", 0, 0, 0.5], ["Ir", "4i", 0.2012, 0, 0.1003]], "relaxed_in": "r²SCAN", "starting_structure": "a calculated one from the Alexandria database"}, "ground_state": {"method": "r²SCAN", "program": "dft", "energy_above_hull_meV_per_atom": 9, "magnetic_order": "none"}, "notes_on_the_results": {"notes": ["The free electrons' plasma energy is 8.52 eV (9.0 at 4° from c, 8.8 along b and 7.8 nearly perpendicular to the bc plane). The plasmon is given for light polarised in the direction in which the crystal conducts best. With the transitions between bands, the lowest plasmon lies at 9.10 eV, where that polarisation's ε₁ rises through zero and ε₂, with the free electrons' part, is 1.7.", "For light polarised in the direction in which the crystal conducts best, the ε₂ of the transitions between bands is already over 1 at 0.3 eV, the lowest energy that is looked at, so no onset is given. A clear window, in which it stays under 1 just above the plasmon, is looked for only where the plasmon lies under 5 eV.", "The absorption of a small sphere of it in water has no strong, clear peak between 0.5 and 5 eV, but rises to 71 μm² per μm³ by 5 eV. The sphere's plasmon needs ε₁ near −3.5 and a small ε₂."]}, "run_times": {"this_property": ["r²SCAN single point with independent-particle optics (10 atoms, 540 k-points, 270-point k-mesh for the optics, 183 bands, k·p interpolation between the k-points): 2.3 min on 16 vCPUs (Intel Xeon)."]}}